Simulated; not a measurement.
{"material": "amorphous Sn₆₅In₃₅ oxide", "nominal_atomic_percent": {"In": 12.39, "O": 64.6, "Sn": 23.01}, "how_its_cells_were_made": "The learned potential PET-MAD-S 1.6 cooled 6 melts of about 98 atoms (starting temperature 3500 to 3900 K) at 77 to 86 K/ps, with its pressure corrected to DFT's, to 45% of their starting temperature, and then to 300 K in a few ps. VASP, in r²SCAN+rVV10 without spin, then relaxed each glass's atoms and volume at 0 K. Springs kept the hot anions from pairing. So fast a quench leaves more disorder than a real glass has, and the composition may really crystallise or unmix.", "cells": 6, "density": {"method": "The volume that VASP's r²SCAN+rVV10 gave after the learned potential's quench.", "known_error": "It was 4% from the measured density (root mean square) in 45 oxide glasses and dense films.", "g_per_cm3": 6.69}, "thermal_conductivity": {"method": "Calculated by the harmonic theory of Allen and Feldman, in r²SCAN+rVV10 without spin, by our plane-wave PAW DFT code. That relaxed each cell's atoms again at its volume, to 0.003 eV/Å, and found its force constants by perturbation theory, at 500 eV and Γ. They were interpolated to 4×4×4 wavevectors, with the long-ranged forces of the Born charges. A mode's diffusivity sums its couplings to the others by the heat flux, and we gave that sum's delta function a Gaussian's standard deviation of 1.1 meV, which is four spacings of the lower half of the modes. The modes have Bose–Einstein statistics, and the structure is frozen at every temperature. Anharmonicity, the long free paths of sound waves, any electrons' heat and a film's interfaces are left out.", "known_error": "It usually reads low, and it failed its check on films. For about 55 bulk oxide glasses at room temperature, it gave a median 0.8 of the measured value, and 0.65 to 1.1 for eight in ten. About a quarter of those were measured as diffusivities, which we multiplied by our own heat capacities. For 19 oxide and nitride films the median was 0.8 too, but that range was 0.5 to 1.6, and it predicted the changes between one laboratory's films no better than assuming none. In–Zn and In–Ga–Zn oxides read 0.45 to 0.75, and no oxide of Hf or Zr could be checked. Other temperatures are nearly unchecked, and the cold values can be much lower still, as Si₃N₄'s was at 100 K.", "numerical_tests": "In tests on three to fourteen oxide cells each, other k-points, a higher cutoff or HSE06 moved the value at 300 K by under 2%. Twice the atoms moved Al₂O₃'s by 2%, and SiO₂'s by −1 ± 8%. VASP's force constants, with our own sum, agreed within 3% in two cells.", "at_300_k_w_per_m_k": 0.803, "its_standard_error_over_the_cells": 0.01, "by_cell_at_300_k_w_per_m_k": {"1": 0.856, "2": 0.784, "3": 0.78, "4": 0.804, "5": 0.795, "6": 0.8}, "thermal_diffusivity_at_300_k_mm2_per_s": 0.326, "by_temperature_w_per_m_k": {"100 K": 0.437, "150 K": 0.581, "200 K": 0.682, "250 K": 0.753, "300 K": 0.803, "400 K": 0.864, "500 K": 0.898, "600 K": 0.918}}, "minimum_thermal_conductivity": {"method": "Cahill and Pohl's formula, for comparison, with the speeds of sound from Voigt's averages of VASP's r²SCAN+rVV10 elastic constants. For those a learned potential proposed how the ions follow a strain.", "known_error": "For about 75 oxides and nitrides, the value at 300 K was a median 1.0 times the measured one, and 0.7 to 1.6 for eight in ten. Such cells' Young's moduli average about a fifth under the measured ones, so the speeds are probably a tenth low.", "longitudinal_and_transverse_speeds_km_per_s": [5.11, 2.6], "at_300_k_w_per_m_k": 0.93, "at_high_temperature_w_per_m_k": 1.0}, "thermodynamics": {"method": "Our harmonic sums over the same r²SCAN+rVV10 modes of our DFT code, at constant volume.", "known_error": "They weren't checked against measurements. They leave out anharmonicity, expansion, the glass transition and the configurational entropy.", "heat_capacity_j_per_g_k": {"100 K": 0.157, "150 K": 0.233, "200 K": 0.292, "250 K": 0.336, "300 K": 0.368, "400 K": 0.409, "500 K": 0.431, "600 K": 0.445}, "vibrational_entropy_at_300_k_j_per_k_and_mole_of_atoms": 20.5, "zero_point_energy_mev_per_atom": 66.2}, "vibrations": {"method": "Our sums over the same harmonic r²SCAN+rVV10 modes and Allen–Feldman diffusivities of our DFT code, with the cells pooled. A participation ratio is 1 where all atoms share a mode's energy equally.", "known_error": "They weren't checked against measurements. In four cells of various glasses, VASP's wavenumbers agreed within about 5 cm⁻¹ (root mean square). So small a cell describes the lowest band poorly, and overstates a localised mode's participation ratio.", "columns": ["per cent of the modes", "their mean diffusivity in mm²/s", "per cent of the conductivity at 300 K", "their mean participation ratio at Γ", "per cent of the infrared intensity at Γ, by the Born charges of every cell"], "by_wavenumber_per_cm": {"0 to 50": [1.7, 0.843, 5.9, 0.16, 0.4], "50 to 100": [7.7, 0.513, 15.7, 0.27, 1.1], "100 to 150": [10.6, 0.444, 18.3, 0.3, 1.9], "150 to 200": [9.9, 0.39, 14.5, 0.38, 4.3], "200 to 250": [9.4, 0.302, 10.3, 0.39, 7.6], "250 to 300": [8.0, 0.247, 6.9, 0.38, 8.8], "300 to 350": [6.1, 0.209, 4.2, 0.31, 8.2], "350 to 400": [5.6, 0.194, 3.3, 0.25, 10.0], "400 to 450": [5.9, 0.238, 4.0, 0.26, 10.7], "450 to 500": [6.6, 0.265, 4.6, 0.28, 13.6], "500 to 550": [6.3, 0.269, 4.1, 0.27, 10.6], "550 to 600": [5.9, 0.257, 3.4, 0.26, 8.1], "600 to 650": [5.3, 0.227, 2.4, 0.23, 6.4], "650 to 700": [4.9, 0.179, 1.6, 0.16, 4.2], "700 to 750": [3.7, 0.109, 0.6, 0.11, 2.1], "750 to 800": [2.1, 0.048, 0.1, 0.05, 1.6], "800 to 850": [0.3, 0.019, 0.0, 0.02, 0.4]}}, "dielectric_response": {"method": "Perturbation theory in r²SCAN+rVV10 by our DFT code, on a shifted 2×2×2 mesh, with the ions' part from the harmonic modes at Γ. One soft mode can dominate that part in a cell, so these are medians over every cell.", "known_error": "These weren't themselves checked against measurements. In 356 oxide cells both constants were a median 2% above those of a method in VASP, whose static constant erred by about 25% against measured oxides. That one was 1.6 to 1.8 times too high for five of nine films with much La or Zr, and only 0.4 to 0.6 of the four highest measured constants, those of Nb₂O₅, SrTa₂O₆, LaLuO₃ and a bismuth borate.", "electronic_dielectric_constant": 4.37, "static_dielectric_constant": 16.3, "mean_born_charges_e": {"In": 3.38, "O": -2.1, "Sn": 4.11}}, "run_times": ["r²SCAN+rVV10 relaxation, perturbation theory with a field and Allen–Feldman sums in our DFT code, 6 runs (96 to 99 atoms): 551 to 716 s each on 16 vCPUs (AMD EPYC)."]}